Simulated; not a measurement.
{"material": "amorphous SiO₂/largely crystalline HfO₂ with an oxide layer of 50% Dy and 50% Zr, at 10.9×10¹⁴ cations/cm²", "family": "thinner and thicker dipole layers between amorphous silica and largely crystalline hafnia", "design": {"dopant": "Dy", "codopant": "Zr", "share": 50, "cations": 12}, "added_cations_1e14_per_cm2": {"Dy": 5.44, "Zr": 5.44}, "method": "Learned potentials made this structure. NEP89 quenched the two films, and PET-MAD relaxed them, and then, with every mass set to 25 u, melted the middle of the stack at 5000 K, held it at 3200 K for 4.5 ps, cooled it to 1400 K in 9 ps and then to 100 K, and relaxed it. r²SCAN in our DFT code at 500 eV (PAW, Γ point, dipole correction) then relaxed it for up to 12 steps, towards 0.12 eV/Å. Atoms tagged 0 stayed where the potentials put them, and those tagged 2 moved as one body. The undoped stacks' and crystalline oxides' values were calculated beforehand in our DFT code, with the same PAW files. A threshold shift is the vacuum step of a blank, which is the same stack with a layer of HfO₂, less this stack's. The learned potential is poor for open 4f shells, so it melted Y in place of Dy, and only the DFT relaxation tells the two apart. There Dy is trivalent, with its 4f electrons held in the core, so their levels are left out of the gap. The blank's layer has as many cations as this one. What HSE06 adds to the blank is taken from a blank with eight. No cell was tested for whether bonds still join the silica to the hafnia.", "check_against_measurements": "At this dose the method failed its check. With La, Al and Y, mean shifts from the blank were 0.37 V off, where predicting no shift gives 0.29, though the three came out in the measured order. From the stack with no layer, which wasn't the check's zero, they were 0.20 V off. The measured values were interpolated or scaled from other doses, and the other elements and quantities are unchecked at this one. Measured with Dy alone, in other stacks: about −0.25 V from a 1 nm cap, of which an unknown share reached the interface (Van Elshocht et al., Journal of Vacuum Science and Technology B 27, 209, 2009). No measured shift was compared for Zr.", "limits": "There is no silicon channel, gate metal or fixed charge, and the layer was put at the interface by hand. The potentials have no explicit long-range electrostatics. PET-MAD's energies favour large dipoles more than r²SCAN's do, so it probably exaggerates differences between layers. The slab's free faces can set its gap. The melt's height is fixed by an assumed volume for each oxide, which the added thickness mostly repeats.", "note": "This is one small glass. Its step scatters from glass to glass by 0.6 to 1.2 V, depending on the layer, so only the mean of many is a prediction. A state's shares are as our DFT code divides it among the atoms, and another division would give other shares.", "caution": "Some of these results are doubtful; see the notes after them.", "zero_of_the_shifts": "The blank only adds HfO₂ to HfO₂, which should shift nothing, yet its vacuum step lies 0.41 ± 0.05 V from that of the stack with no layer, for an unknown cause. So the zero of these shifts is unsure by about that much, and those from the blank were mostly more negative than the measured ones. This layer's mean shift is negative from the blank and positive from the stack with no layer, so the calculation doesn't show which way it moves a threshold.", "threshold_shift_of_all_cells_V": {"mean": -0.297, "standard_error": 0.068, "cells": 128, "mean_from_the_stack_with_no_layer": 0.113}, "r2SCAN": {"vacuum_step_hafnia_less_silica_eV": -1.865, "slab_gap_eV": 4.147, "highest_filled_state_shares": {"Si": 0.0, "O": 0.95, "Hf": 0.02, "Dy": 0.01, "Zr": 0.02}, "lowest_empty_state_shares": {"Si": 0.0, "O": 0.4, "Hf": 0.52, "Dy": 0.01, "Zr": 0.08}, "threshold_shift_V": 0.36, "largest_force_left_eV_per_angstrom": 0.215, "dopants": {"Dy": {"effective_coordination_number": 5.77, "oxygen_bond_angstrom": 2.292, "share_of_its_oxygens_on_Si": 0.29, "share_of_its_oxygens_on_Hf": 0.54}, "Zr": {"effective_coordination_number": 5.52, "oxygen_bond_angstrom": 2.096, "share_of_its_oxygens_on_Si": 0.41, "share_of_its_oxygens_on_Hf": 0.41}}, "Si_O_Si_bridges": 41, "oxygens_on_one_Si": 14, "O_O_bonds": 0}, "structure_from_the_learned_potentials": {"cell_angstrom": [10.5, 10.5, 31.0], "elements": "Si O Si O O O O O O Si O O Si O O O Si O O O Si O O O Si O O O O O Si O Si Si Si Si Si Si O O O O O Si Si O O O Si O O Si O Si Si O O Si O Si O O O O Si O O O O O Si O O Hf O O O O O O O O Hf Hf O Hf O O Hf O O O O O O O O O Hf Hf Hf Hf Hf Hf Hf O Hf O O O O O Hf Hf Hf Hf O O O Hf O O O Hf O O O Hf O O O O O Hf Hf O O O O Hf O Hf O O O O O O O Dy Dy Dy Dy O O Zr O O Zr O Dy O O Zr O Zr Zr O Dy O O O O Zr O O O", "tags": "001010011000010001111111000001010000111000110110110101100110010001101110211221221112112121212112221212111221111211212211222211222212122112121221111111111111111111111111111111111", "positions_angstrom": [[4.132, 8.754, 6.105], [2.688, 8.373, 5.403], [2.065, 7.892, 13.561], [7.721, 10.191, 6.466], [8.145, 9.246, 11.882], [3.812, 10.216, 6.713], [1.936, 1.716, 6.223], [6.367, 1.137, 10.186], [2.684, 8.777, 16.803], [5.612, 3.394, 6.817], [0.353, 2.418, 8.313], [10.269, 0.332, 6.819], [8.254, 7.881, 8.64], [9.61, 2.75, 10.501], [8.756, 3.938, 8.075], [3.432, 5.638, 8.523], [9.342, 2.672, 8.907], [2.543, 8.848, 12.35], [0.347, 4.573, 11.747], [6.753, 3.545, 10.894], [3.522, 9.212, 11.12], [7.243, 4.251, 13.347], [0.728, 2.197, 12.726], [1.432, 6.304, 10.169], [0.407, 1.832, 6.775], [3.043, 1.366, 8.493], [9.001, 9.326, 8.623], [4.945, 4.82, 6.394], [0.233, 7.231, 5.724], [9.908, 7.102, 11.7], [9.237, 6.753, 6.163], [3.377, 8.036, 9.976], [8.638, 3.799, 6.448], [2.546, 6.866, 9.148], [3.883, 5.871, 6.968], [1.753, 7.31, 6.25], [0.704, 6.134, 11.606], [3.71, 7.796, 16.007], [3.021, 0.208, 10.718], [9.83, 2.774, 5.948], [2.514, 5.866, 6.073], [5.71, 3.415, 8.421], [1.768, 2.593, 10.487], [6.983, 2.971, 12.405], [7.04, 8.724, 6.247], [9.233, 5.627, 14.5], [5.701, 2.046, 12.816], [8.46, 1.379, 8.429], [5.8, 2.646, 9.891], [0.937, 8.533, 14.478], [4.424, 7.41, 6.993], [8.4, 7.674, 11.649], [5.634, 8.903, 5.443], [7.709, 5.641, 13.983], [0.494, 3.022, 11.346], [9.16, 6.843, 7.786], [8.917, 5.226, 5.735], [3.021, 1.682, 10.058], [7.899, 7.342, 10.126], [3.354, 1.25, 6.924], [6.888, 8.104, 7.769], [5.144, 8.573, 16.099], [7.098, 3.296, 6.152], [4.581, 2.198, 6.413], [8.854, 0.055, 7.579], [8.145, 1.832, 12.734], [3.385, 7.547, 14.453], [1.863, 7.658, 7.87], [7.592, 6.954, 12.947], [6.663, 6.05, 15.185], [1.39, 1.996, 14.186], [8.114, 7.74, 5.5], [9.085, 1.552, 25.543], [6.724, 8.315, 20.206], [7.77, 8.649, 21.978], [6.276, 1.55, 25.593], [9.086, 5.054, 25.54], [10.37, 8.519, 21.382], [1.346, 3.301, 23.781], [3.841, 8.55, 25.544], [7.931, 5.014, 21.848], [10.339, 1.475, 20.722], [9.234, 3.199, 21.436], [10.38, 10.299, 25.169], [8.461, 3.684, 19.648], [3.519, 3.308, 21.347], [3.836, 1.557, 25.539], [10.491, 4.749, 21.653], [7.713, 1.552, 24.07], [6.017, 9.346, 18.642], [3.877, 6.8, 23.584], [3.674, 6.329, 16.754], [9.092, 8.553, 25.543], [8.333, 9.649, 19.808], [4.984, 8.897, 21.146], [3.833, 5.054, 25.544], [6.275, 5.05, 25.594], [3.871, 3.308, 23.584], [0.939, 1.862, 18.926], [5.13, 6.801, 25.17], [9.508, 6.866, 18.021], [2.464, 5.052, 24.068], [6.815, 5.079, 19.805], [3.941, 6.991, 21.452], [9.526, 6.434, 21.473], [6.596, 3.301, 23.78], [10.383, 6.801, 25.165], [9.237, 2.996, 15.674], [2.288, 10.101, 19.79], [9.695, 1.416, 17.988], [8.045, 1.514, 21.97], [9.122, 3.3, 23.586], [8.335, 2.925, 17.588], [3.564, 10.32, 21.417], [7.713, 5.052, 24.069], [9.125, 10.309, 21.466], [9.125, 10.3, 23.586], [1.026, 5.052, 25.591], [2.914, 7.137, 19.698], [1.227, 8.353, 19.938], [1.026, 1.55, 25.597], [6.282, 8.553, 25.595], [6.599, 10.3, 23.777], [5.125, 3.302, 25.167], [0.322, 6.469, 19.686], [2.014, 1.001, 17.474], [6.601, 6.802, 23.783], [5.133, 10.3, 25.168], [1.349, 10.302, 23.781], [3.876, 10.298, 23.586], [7.106, 1.556, 18.692], [9.126, 6.803, 23.583], [0.126, 8.723, 18.251], [2.468, 8.552, 24.07], [2.462, 1.552, 24.07], [2.719, 1.567, 22.02], [3.847, 3.93, 17.918], [1.352, 6.803, 23.775], [3.015, 5.159, 21.86], [10.376, 3.3, 25.17], [8.162, 7.956, 17.084], [7.717, 8.552, 24.071], [1.032, 8.55, 25.592], [2.559, 8.531, 21.93], [8.875, 9.943, 15.667], [4.442, 1.059, 20.032], [9.001, 4.935, 17.366], [2.134, 3.265, 19.929], [4.524, 1.334, 17.1], [3.982, 9.962, 18.119], [5.26, 1.486, 14.887], [2.122, 5.334, 18.536], [7.965, 10.222, 17.803], [6.013, 6.205, 18.353], [6.692, 10.362, 14.061], [5.369, 5.177, 16.72], [7.246, 1.617, 16.099], [1.134, 3.505, 17.559], [8.673, 1.204, 14.708], [4.636, 3.539, 15.538], [7.124, 8.392, 15.161], [2.89, 1.474, 14.607], [6.51, 3.868, 17.883], [10.41, 4.665, 15.819], [5.277, 3.717, 20.393], [5.34, 2.338, 18.746], [6.608, 0.078, 11.934], [8.246, 6.729, 19.806], [0.702, 9.715, 16.212], [4.27, 2.63, 10.419], [1.465, 3.464, 14.968], [0.685, 6.19, 16.954], [0.311, 0.993, 14.872], [2.891, 2.747, 16.502], [1.636, 6.475, 12.873], [5.782, 6.498, 20.92], [5.064, 9.381, 11.62]]}, "structure_after_r2SCAN": {"cell_angstrom": [10.5, 10.5, 31.0], "elements": "Si O Si O O O O O O Si O O Si O O O Si O O O Si O O O Si O O O O O Si O Si Si Si Si Si Si O O O O O Si Si O O O Si O O Si O Si Si O O Si O Si O O O O Si O O O O O Si O O Hf O O O O O O O O Hf Hf O Hf O O Hf O O O O O O O O O Hf Hf Hf Hf Hf Hf Hf O Hf O O O O O Hf Hf Hf Hf O O O Hf O O O Hf O O O Hf O O O O O Hf Hf O O O O Hf O Hf O O O O O O O Dy Dy Dy Dy O O Zr O O Zr O Dy O O Zr O Zr Zr O Dy O O O O Zr O O O", "tags": "001010011000010001111111000001010000111000110110110101100110010001101110211221221112112121212112221212111221111211212211222211222212122112121221111111111111111111111111111111111", "positions_angstrom": [[4.132, 8.754, 6.105], [2.688, 8.373, 5.403], [1.846, 8.0, 13.376], [7.721, 10.191, 6.466], [7.98, 9.147, 11.94], [3.812, 10.216, 6.713], [1.936, 1.716, 6.223], [6.243, 1.112, 10.145], [2.57, 8.915, 16.488], [5.612, 3.394, 6.817], [0.353, 2.418, 8.313], [10.269, 0.332, 6.819], [8.254, 7.881, 8.64], [9.552, 2.738, 10.493], [8.756, 3.938, 8.075], [3.432, 5.638, 8.523], [9.342, 2.672, 8.907], [2.106, 8.913, 12.071], [0.263, 4.578, 11.736], [6.662, 3.515, 10.907], [3.338, 9.257, 11.076], [7.061, 4.142, 13.385], [0.607, 2.141, 12.641], [1.412, 6.294, 10.149], [0.407, 1.832, 6.775], [3.043, 1.366, 8.493], [9.001, 9.326, 8.623], [4.945, 4.82, 6.394], [0.233, 7.231, 5.724], [9.851, 7.094, 11.676], [9.237, 6.753, 6.163], [3.359, 8.066, 9.94], [8.638, 3.799, 6.448], [2.546, 6.866, 9.148], [3.883, 5.871, 6.968], [1.753, 7.31, 6.25], [0.656, 6.128, 11.571], [3.702, 8.096, 15.643], [2.95, 0.288, 10.703], [9.83, 2.774, 5.948], [2.514, 5.866, 6.073], [5.71, 3.415, 8.421], [1.721, 2.673, 10.458], [6.809, 2.901, 12.405], [7.04, 8.724, 6.247], [9.025, 5.571, 14.505], [5.523, 1.987, 12.818], [8.46, 1.379, 8.429], [5.731, 2.646, 9.873], [0.682, 8.508, 14.329], [4.424, 7.41, 6.993], [8.322, 7.602, 11.631], [5.634, 8.903, 5.443], [7.514, 5.557, 13.954], [0.431, 3.039, 11.317], [9.16, 6.843, 7.786], [8.917, 5.226, 5.735], [2.964, 1.748, 10.038], [7.856, 7.315, 10.097], [3.354, 1.25, 6.924], [6.888, 8.104, 7.769], [5.091, 8.96, 15.697], [7.098, 3.296, 6.152], [4.581, 2.198, 6.413], [8.854, 0.055, 7.579], [7.988, 1.775, 12.656], [3.293, 7.985, 14.096], [1.863, 7.658, 7.87], [7.472, 6.819, 12.85], [6.426, 6.014, 15.083], [1.138, 1.908, 14.131], [8.114, 7.74, 5.5], [8.464, 1.472, 25.386], [6.175, 8.22, 19.98], [7.125, 8.611, 21.806], [5.655, 1.47, 25.436], [8.465, 4.975, 25.383], [9.789, 8.47, 21.273], [0.725, 3.221, 23.624], [3.22, 8.471, 25.387], [7.368, 4.954, 21.712], [9.788, 1.369, 20.636], [8.713, 3.075, 21.308], [9.759, 10.219, 25.012], [8.017, 3.642, 19.543], [3.064, 3.164, 21.219], [3.215, 1.477, 25.382], [9.943, 4.661, 21.563], [7.092, 1.472, 23.913], [5.491, 9.308, 18.461], [3.256, 6.72, 23.427], [3.726, 6.59, 16.22], [8.47, 8.473, 25.386], [7.828, 9.51, 19.601], [4.376, 8.848, 20.862], [3.212, 4.975, 25.387], [5.654, 4.97, 25.437], [3.25, 3.228, 23.427], [0.485, 1.66, 18.836], [4.509, 6.721, 25.012], [9.069, 6.781, 17.913], [1.843, 4.972, 23.911], [6.336, 5.016, 19.685], [3.406, 6.918, 21.279], [8.971, 6.348, 21.36], [5.975, 3.222, 23.623], [9.762, 6.721, 25.008], [8.866, 2.922, 15.622], [1.669, 10.129, 19.703], [9.262, 1.29, 17.899], [7.45, 1.438, 21.818], [8.501, 3.22, 23.429], [7.93, 2.841, 17.511], [2.992, 10.265, 21.309], [7.092, 4.972, 23.912], [8.516, 10.214, 21.292], [8.504, 10.22, 23.428], [0.405, 4.972, 25.434], [2.387, 7.086, 19.542], [0.708, 8.278, 19.867], [0.404, 1.47, 25.44], [5.661, 8.473, 25.438], [5.978, 10.22, 23.62], [4.504, 3.222, 25.01], [-0.201, 6.41, 19.664], [1.629, 0.899, 17.378], [5.98, 6.723, 23.626], [4.512, 10.22, 25.011], [0.728, 10.222, 23.624], [3.254, 10.218, 23.43], [6.724, 1.457, 18.694], [8.504, 6.723, 23.426], [-0.204, 8.603, 18.093], [1.847, 8.473, 23.913], [1.841, 1.472, 23.913], [2.121, 1.491, 21.898], [3.348, 4.076, 17.776], [0.731, 6.723, 23.618], [2.504, 5.059, 21.598], [9.755, 3.22, 25.013], [7.787, 7.882, 16.932], [7.096, 8.472, 23.914], [0.411, 8.47, 25.436], [1.992, 8.455, 21.779], [8.625, 9.858, 15.575], [3.905, 1.104, 20.033], [8.604, 4.858, 17.298], [1.649, 3.106, 19.836], [4.133, 1.314, 17.108], [3.442, 9.975, 18.123], [4.938, 1.276, 14.852], [1.523, 5.109, 18.715], [7.436, 10.128, 17.593], [5.626, 6.173, 18.228], [6.603, 10.403, 13.955], [5.014, 5.146, 16.541], [6.902, 1.476, 16.085], [0.67, 3.352, 17.513], [8.376, 1.132, 14.642], [4.333, 3.411, 15.502], [7.034, 8.358, 14.875], [2.61, 1.363, 14.583], [6.091, 3.778, 17.809], [10.12, 4.532, 15.835], [4.824, 3.658, 20.291], [5.003, 2.255, 18.711], [6.46, 0.029, 11.871], [7.758, 6.666, 19.676], [0.418, 9.643, 16.081], [4.207, 2.697, 10.401], [1.174, 3.368, 14.935], [0.336, 6.043, 16.999], [0.005, 0.942, 14.77], [2.57, 2.711, 16.471], [1.589, 6.48, 12.832], [5.241, 6.439, 20.767], [4.838, 9.398, 11.723]]}, "notes_on_the_results": {"known_limit": "Where our DFT code holds a lanthanide's 4f shell in the core, it uses pslibrary's PAW files with an added f projector. That projector was set by agreement with VASP, so a repeat in VASP isn't wholly independent. "}, "run_times": ["melt and quench of 2 cells with the learned potential PET-MAD, 64 runs (177 atoms): 2,281 to 5,021 s each on 4 vCPUs (AMD EPYC, Intel Xeon).", "r²SCAN relaxation in our DFT code, 128 runs (177 atoms): 111 to 1,542 s each on 16 vCPUs (AMD EPYC, Intel Xeon).", "HSE06 single point in our DFT code, 4 runs (177 atoms): 526 to 774 s each on 16 vCPUs (AMD EPYC)."]}